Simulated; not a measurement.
{"formula": "GaSnO2F", "space_group": "P4mm", "property": "electric field gradients and quadrupole couplings", "method": {"name": "r²SCAN", "program": "dft", "known_error": "In our tests on 74 crystals, 83 quadrupole couplings of various elements lay typically 10% from the measured ones, and within 25% four times in five, though small ones can be far off."}, "notes": ["The gradients are for atoms at rest. Vzz is the tensor's principal value of largest size. A coupling is the size of eQVzz/h, for the isotope's tabulated quadrupole moment Q (Stone, IAEA, INDC(NDS)-0833, 2021).", "Spin–orbit coupling is left out, which can move the gradients at and beside Sn. In our tests it moved some heavy elements' by next to nothing, and Bi's in Bi₂Se₃ by over half.", "The remaining notes are on the crystal's structure and ground state.", "The gap in r²SCAN is typically 20 to 30% too narrow, by our tests."], "structure": {"cell": {"a": 3.747, "c": 4.894}, "sites": [["Ga", "1a", 0, 0, 0], ["Sn", "1b", 0.5, 0.5, 0.3842], ["O", "2c", 0.5, 0, 0.1211], ["F", "1a", 0, 0, 0.6279]], "relaxed_in": "r²SCAN", "starting_structure": "a calculated one from the Open Quantum Materials Database"}, "values": {"sites": {"Ga": {"Vzz_1e21_V_per_m2": 3.91, "asymmetry": 0.0, "Vzz_axis": "along c (towards a neighbouring F)", "isotope": "69Ga", "quadrupole_coupling_size_MHz": 16.2, "highest_NQR_line_MHz": 8.08}, "Sn": {"Vzz_1e21_V_per_m2": -18.7, "asymmetry": 0.0}, "O": {"Vzz_1e21_V_per_m2": 5.11, "asymmetry": 0.37, "isotope": "17O", "quadrupole_coupling_size_MHz": 3.16, "highest_NQR_line_MHz": 0.924}, "F": {"Vzz_1e21_V_per_m2": 11.0, "asymmetry": 0.0}}}, "ground_state": {"method": "r²SCAN", "program": "dft", "energy_above_hull_meV_per_atom": 85, "magnetic_order": "none"}, "notes_on_the_results": {"notes": ["By Löwdin's projections, Ga's p orbital along the axis of Vzz holds 0.37 electrons, and the two across it 0.44 each on average. These counts move charge from anions to cations, so they compare only between sites with like neighbours, and to about 0.03 electron. In our tests an imbalance of under 0.2 electron followed the gradient poorly."]}, "run_times": {"this_property": ["r²SCAN single point with electric field gradients (5 atoms, 500 k-points): 6 s on 4 vCPUs (AMD EPYC).", "r²SCAN single point (5 atoms, 500 k-points): 7 s on 4 vCPUs (AMD EPYC).", "Together these used 52 vCPU-seconds."]}}